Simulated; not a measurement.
{"formula": "Rb2SBr6", "space_group": "Fm-3m", "property": "effective masses", "method": {"name": "r²SCAN+rVV10 without spin–orbit coupling or phonons, as the bare bands' conductivity masses, averaged over each edge's carriers at 300 K", "program": "The DFT code and BoltzTraP2 26.3.1", "known_error": "In our tests against HSE06 with spin–orbit coupling, r²SCAN's mean masses were 8% off for the electrons of 12 semiconductors and 13% off for the holes of nine, which were mostly too light."}, "notes": ["The distance to the next band is the least at one k-point, among the states within 0.1 eV of the edge.", "Spin–orbit coupling splits a degenerate valence top, and in our tests on nine cubic crystals made the holes' density-of-states mass 1.8 times lighter.", "The remaining notes are on the crystal's structure and ground state.", "The gap of a halide in r²SCAN+rVV10 is typically 25 to 35% too narrow, by our tests."], "caution": "Some of these results are doubtful; see the notes after them.", "values": {"electron_mass_mₑ": 0.35, "electron_density_of_states_mass_mₑ": 0.87, "effective_density_of_conduction_states_at_300_K_per_cm3": 2e+19, "conduction_bottom_at": "L", "distance_to_the_next_conduction_band_eV": 1.28, "hole_mass_mₑ": 1.4, "hole_density_of_states_mass_mₑ": 5.6, "effective_density_of_valence_states_at_300_K_per_cm3": 3.3e+20, "valence_top_at": "Γ", "distance_to_the_next_valence_band_eV": 0.0}, "structure": {"cell": {"a": 10.329}, "sites": [["Rb", "8c", 0.25, 0.25, 0.25], ["S", "4a", 0, 0, 0], ["Br", "24e", 0.2422, 0, 0]], "relaxed_in": "r²SCAN+rVV10", "starting_structure": "a calculated one, made by putting other elements into a structure from the Materials Project or the Crystallography Open Database and relaxing it with the learned potential PET-OMat"}, "ground_state": {"method": "r²SCAN+rVV10", "program": "dft", "energy_above_hull_meV_per_atom": 3, "magnetic_order": "none"}, "notes_on_the_results": {"notes": ["Three bands meet at the valence top, to within 5 meV.", "HSE06 puts the valence top at W, so the holes' masses may differ from these."]}, "run_times": {"this_property": ["r²SCAN+rVV10 single point with band energies, 2 runs (9 atoms, 4×4×4 k-mesh): 9 s (bands at 16 k-points) and 10 s (bands at 35 k-points) on 4 vCPUs (Intel Xeon).", "r²SCAN+rVV10 single point with band energies, 4 runs (9 atoms, 4×4×4 k-mesh): from 7 s (bands at 96 k-points) to 23 s (bands at 247 k-points) on 16 vCPUs (Intel Xeon), summing to 55 s.", "BoltzTraP2, band interpolation and Boltzmann transport (9 atoms, 5 bands, 354 irreducible k-points): 9 s on 4 vCPUs (AMD EPYC).", "Together these used 17 vCPU-minutes."]}}